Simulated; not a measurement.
{"formula": "LaIrCuGa5", "space_group": "Imm2", "property": "Bader charges", "method": {"name": "r²SCAN, with Bader's analysis of the density", "program": "our DFT code", "known_error": "In our tests on over 100 crystals, our DFT code's and VASP's mean charges of an element differed by 0.01 e in the median, and by about 0.3 e at most, in perchlorates, where our DFT code's match a calculation with all the electrons."}, "notes": ["Sites are numbered by element in the order of the structure's list, and are given only where an element's atoms differ by 0.05 e or more.", "A Bader charge is not an oxidation state: in a salt it's usually smaller, and in an alloy it also counts how the atoms share the space.", "Our own script averages the atoms' charges, and gives any maximum of the density on a bond between two like atoms of a non-metal or metalloid to those atoms.", "Electrons between the atoms, as in an electride, count as an atom's unless the density has a maximum there.", "The values leave out spin–orbit coupling."], "structure": {"cell": {"a": 4.095, "b": 7.054, "c": 9.932}, "sites": [["La", "2a", 0, 0, 0], ["Ir", "2b", 0, 0.5, 0.2247], ["Cu", "2b", 0, 0.5, 0.7486], ["Ga", "2b", 0, 0.5, 0.9822], ["Ga", "4d", 0, 0.1934, 0.3475], ["Ga", "4d", 0, 0.1924, 0.6459]], "relaxed_in": "r²SCAN", "starting_structure": "a calculated one from the Open Quantum Materials Database"}, "values": {"mean_charges_e": {"La": 1.54, "Ir": -1.48, "Cu": -0.56, "Ga": 0.1}, "charges_of_unlike_sites_e": {"Ga1": 0.1, "Ga2": 0.02, "Ga3": 0.18}, "mean_basin_volumes_Å3": {"La": 22.6, "Ir": 23.3, "Cu": 15.6, "Ga": 16.4}}, "ground_state": {"method": "r²SCAN", "program": "our DFT code", "energy_above_hull_meV_per_atom": 57, "magnetic_order": "none"}, "run_times": {"this_property": ["Our DFT code, r²SCAN single point with Bader charges (8 atoms, 640 k-points): 34 s on 4 vCPUs (AMD EPYC)."]}}